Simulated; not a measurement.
{"formula": "Rh2PdIn4", "space_group": "I4/mmm", "property": "relaxed structure and formation energy", "method": {"name": "r²SCAN", "program": "dft", "known_error": "On alloys and other crystals with few anions or none in our tests, it missed measured formation enthalpies by 0.05 eV per atom and volumes by 1.5% on average. Its competing phases and elements may have used any of our builds. Put on one zero, their energies agreed within 0.13 meV per atom in nine of ten, but about one magnetic run in fifty ended in another state."}, "notes": ["A learned potential took the relaxation's first steps, and DFT finished it. No distortion of lower symmetry was looked for, except any that an order of spins or orbitals brings, so the crystal may be unstable against one.", "The hull is built from a list of measured and predicted phases of these elements, in the same method. Most of those were relaxed by a learned potential and then loosely by DFT, which in a few left the potential's cell as it was.", "In our tests the cohesive energies of 22 transition metals missed by 0.4 eV per atom on average, and a compound carries its elements' errors in proportion.", "The states at the Fermi level are averaged over about 0.1 eV.", "The formation energy is relative to fcc Rh, fcc Pd (ferromagnetic in r²SCAN, unlike the real metal; the moments lower that metal by about 10 meV per Pd atom) and tetragonal In.", "Our list of phases has no other structure of this formula, so none was compared."], "structure": {"cell": {"a": 6.482, "c": 6.246}, "sites": [["Rh", "4c", 0, 0.5, 0], ["Pd", "2a", 0, 0, 0], ["In", "8f", 0.25, 0.25, 0.25]], "relaxed_in": "r²SCAN", "before_relaxation": {"source": "a calculated one from the Alexandria database", "space_group": "I4/mmm", "cell": {"a": 6.548, "c": 6.301}, "sites": [["Rh", "4c", 0, 0.5, 0], ["Pd", "2a", 0, 0, 0], ["In", "8f", 0.25, 0.25, 0.25]]}}, "values": {"formation_energy_eV_per_atom": -0.476, "energy_above_hull_meV_per_atom": 48, "cohesive_energy_eV_per_atom": 3.99, "band_gap_eV": 0.0, "states_at_fermi_level_per_eV_per_atom": 0.4, "unenhanced_sommerfeld_coefficient_mJ_per_K2_per_mol_of_atoms": 0.93, "density_g_per_cm3": 9.76, "volume_Å3_per_atom": 18.74, "magnetic_order": "none", "dimensions_of_bonding": 3, "is_polar": false, "nearest_neighbours_Å": {"Pd–In": 2.77, "Rh–In": 2.77}, "neighbours": {"Rh": "8 In at 2.77 Å and 2 Rh at 3.12 Å", "Pd": "8 In at 2.77 Å [cube]", "In": "4 Rh at 2.77 Å, 2 Pd at 2.77 Å and 6 In (2 at 3.12 and 4 at 3.24 Å)"}, "shortest_distances_of_other_pairs_Å": {"Rh–Pd": 3.24}, "lowest_mixture_of_other_formulas": [{"formula": "Rh5In6", "space_group": "P-3m1", "share_of_atoms": 0.611, "formation_energy_eV_per_atom": -0.512, "structure_is_from": "our own calculations"}, {"formula": "Pd2In3", "space_group": "P-3m1", "share_of_atoms": 0.357, "formation_energy_eV_per_atom": -0.556, "structure_is_from": "the Materials Project"}, {"formula": "RhIn3", "space_group": "P4_2/mnm", "share_of_atoms": 0.032, "formation_energy_eV_per_atom": -0.392, "structure_is_from": "the Materials Project"}], "energy_above_that_mixture_meV_per_atom": 48}, "notes_on_the_results": {"notes": ["No lower state came from starting with parallel or opposed spins."]}, "run_times": {"relaxation_and_ground_state": ["The learned potential PET-MAD, first guess at the structure, which DFT may not use (7 atoms): 9 s on 4 vCPUs (Intel Xeon).", "r²SCAN single point, 10 runs: from 7 s (7 atoms, 256 k-points, spin-polarised, light settings) to 39 s (14 atoms, 128 k-points, spin-polarised, light settings) on 4 vCPUs (AMD EPYC), summing to 3.0 min.", "r²SCAN single point (14 atoms, 128 k-points, spin-polarised, light settings): 18 s on 16 vCPUs (AMD EPYC).", "r²SCAN relaxation (7 atoms, 256 k-points, 5 steps): 14 s on 4 vCPUs (AMD EPYC).", "r²SCAN relaxation (7 atoms, 9×9×9 k-mesh, 4 steps): 12 s on 16 vCPUs (AMD EPYC).", "r²SCAN single point with band energies (7 atoms, 7×7×7 k-mesh, bands at 163 k-points): 21 s on 4 vCPUs (AMD EPYC).", "Together these used 23 vCPU-minutes."]}}